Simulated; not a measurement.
{"formula": "BaLa2MnS5", "space_group": "I4/mcm", "property": "lattice thermal conductivity", "of": {"temperature_K": 300}, "method": {"name": "the phonons' Boltzmann equation with three-phonon, four-phonon and isotope scattering but none by spins, and wave-like tunnelling between branches, on forces from r²SCAN", "program": "The DFT code, phono3py 4.13 and FourPhonon 1.3, with our own scripts for the force constants", "known_error": "In our test of r²SCAN near 300 K on 44 crystals that are bonded in three dimensions, it lay typically 13% above single crystals' measured values and 50% above polycrystals', and one in ten was off by a factor of 2. None of those was a metal or a magnet, or held hydrogen."}, "notes": ["The conductivity is a mean over directions, for the perfect lattice as it is at 0 K, whether or not that survives to this temperature.", "The force constants were fitted to the forces in 66 randomly displaced supercells, with Born charges found by perturbation theory with PBEsol+U, on the crystal as relaxed in that, with a U of 3.9 eV on Mn.", "The forces are those of the antiferromagnetic state that was calculated, at 0 K. Heat that the spins carry is left out, and so is their scattering of phonons. That scattering would lower the lattice's part, above all where the spins are disordered. In our test at 300 K, MnF₂, MnO and MnTe, and NiO and Fe₂O₃ with a U, came out at 0.7 to 1.4 times their measured conductivities, but Cr₂O₃ at 3.4 times.", "The strongest bonds set the cubic forces' share, which says little of a loosely held atom.", "The carriers' medians are weighted by the heat that each mode carries, and that of the free path needn't be the product of the other two. These medians follow whichever modes still carry the heat, so more scattering can raise them.", "Branches are counted from the lowest at each wavevector.", "The phonons' mesh has 490 wavevectors, and a listed mode's share of the heat is that of all its equivalent wavevectors together. The modes nearest Γ also stand for the longer waves that the mesh misses, so their shares, and those of the lowest frequencies, depend on the mesh.", "Tunnelling between branches is in the conductivity, and is left out of the shares of the heat and of the medians.", "The grains' walls are taken to scatter every phonon. The values by axis within one grain have the bulk crystal's tunnelling.", "An element's sites are numbered in the order in which the structure lists them.", "The heat capacity and the diffusivity too are the vibrations' alone.", "Wavevectors q are in the reciprocal axes of the conventional cell.", "The remaining notes are on the crystal's structure and ground state.", "r²SCAN can choose the wrong magnetic order, or give one to a crystal that really has none."], "caution": "The crystal's structure or ground state is in some doubt; see the notes after the results.", "values": {"conductivity_W_per_m_K": 1.3, "conductivity_by_axis_W_per_m_K": {"a": 1.3, "b": 1.3, "c": 1.2}, "isotopically_pure_conductivity_W_per_m_K": 1.3, "conductivity_in_100_nm_grains_W_per_m_K": 1.1, "conductivity_by_axis_within_one_100_nm_grain_W_per_m_K": {"a": 1.1, "b": 1.1, "c": 1.0}, "frequency_below_which_heat_is_carried_in_100_nm_grains_cm-1": {"50%": 48, "90%": 161}, "percent_of_heat_by_the_lowest_three_branches_in_100_nm_grains": 59, "lattice_thermal_diffusivity_mm2_per_s": 0.83, "isochoric_heat_capacity_MJ_per_m3_K": 1.57, "heat_carriers": {"median_free_path_nm": 15, "median_speed_km_per_s": 2.3, "median_lifetime_ps": 6.3, "percent_of_heat_capacity_that_carries_half_the_heat": 0.67}, "frequency_below_which_heat_is_carried_cm-1": {"50%": 39, "90%": 145}, "percent_of_heat_by_frequency_cm-1": {"0 to 25": 25, "25 to 50": 38, "50 to 75": 9, "75 to 100": 10, "100 to 125": 6, "125 to 150": 3, "150 to 175": 3, "175 to 200": 1, "200 to 225": 1, "over 225": 4}, "percent_of_heat_by_branch": {"1": 20, "2": 25, "3": 24, "4": 1, "5": 0, "6": 1, "7 to 54": 30}, "modes_that_carry_the_most_heat": [{"branch": 3, "at": "q = (1/7, 0, 0)", "equivalent_wavevectors": 4, "frequency_cm-1": 27, "speed_km_per_s": 4.4, "lifetime_ps": 22, "percent_of_heat": 6.0}, {"branch": 2, "at": "q = (1/7, 0, 0)", "equivalent_wavevectors": 4, "frequency_cm-1": 16, "speed_km_per_s": 2.7, "lifetime_ps": 46, "percent_of_heat": 4.9}, {"branch": 3, "at": "q = (0, 0, 1/5)", "equivalent_wavevectors": 2, "frequency_cm-1": 22, "speed_km_per_s": 4.5, "lifetime_ps": 38, "percent_of_heat": 4.1}, {"branch": 1, "at": "q = (1/7, 0, 1/5)", "equivalent_wavevectors": 8, "frequency_cm-1": 19, "speed_km_per_s": 2.5, "lifetime_ps": 30, "percent_of_heat": 4.0}, {"branch": 3, "at": "q = (1/7, 0, 1/5)", "equivalent_wavevectors": 8, "frequency_cm-1": 34, "speed_km_per_s": 4.2, "lifetime_ps": 9.8, "percent_of_heat": 3.9}, {"branch": 2, "at": "q = (1/7, 0, 1/5)", "equivalent_wavevectors": 8, "frequency_cm-1": 21, "speed_km_per_s": 2.6, "lifetime_ps": 20, "percent_of_heat": 3.1}, {"branch": 3, "at": "q = (1/7, 1/7, 0)", "equivalent_wavevectors": 4, "frequency_cm-1": 39, "speed_km_per_s": 4.2, "lifetime_ps": 11, "percent_of_heat": 2.3}, {"branch": 3, "at": "q = (1/7, 1/7, 1/5)", "equivalent_wavevectors": 8, "frequency_cm-1": 44, "speed_km_per_s": 4.0, "lifetime_ps": 6.4, "percent_of_heat": 2.1}], "heat_capacity_weighted_anharmonic_linewidth_percent_of_frequency": 3.5, "cubic_forces_at_classical_thermal_displacements_percent_of_harmonic": 18, "four_phonon_percent_of_heat_carrying_phonons_scattering": 10, "tunnelling_percent_of_conductivity": 19}, "structure": {"cell": {"a": 8.023, "c": 13.817}, "sites": [["Ba", "4a", 0, 0, 0.25], ["La", "8h", 0.1627, 0.6627, 0], ["Mn", "4b", 0, 0.5, 0.25], ["S", "4c", 0, 0, 0], ["S", "16l", 0.1514, 0.6514, 0.3646]], "relaxed_in": "r²SCAN", "starting_structure": "a measured one from the Crystallography Open Database"}, "ground_state": {"method": "r²SCAN", "program": "dft", "energy_above_hull_meV_per_atom": 0, "magnetic_order": "antiferromagnetic"}, "notes_on_the_results": {"notes": ["The conductivity would be 10% higher without four-phonon scattering, and unchanged in the relaxation-time approximation.", "Our own correction for the longest sound waves, which phono3py's mesh samples poorly, gives 12% of the conductivity.", "Tunnelling isn't calculated again for the mean values without four-phonon scattering, with one isotope of each element and in grains, but is held at 0.25 W/(m K).", "By the fitted force constants, the lowest optical mode at Γ is 58 cm⁻¹, moving the atoms mostly along c, with 92% of its kinetic energy on Ba; and the lowest mode of the waves that double the cell, at the zone-boundary point q = (0, 0, 1), is 46 cm⁻¹, moving the atoms mostly perpendicular to c, with 63% of its kinetic energy on La and 21% on S (17% on S2).", "A separate calculation of its harmonic spectrum, by frozen waves, found no imaginary mode at its own wavevectors.", "The remaining notes are on the crystal's structure and ground state.", "Without a U, the gap in r²SCAN of a compound with moments on an open d shell can be several times too narrow."]}, "run_times": {"this_property": ["Drawing of randomly displaced supercells: 2 s on 4 vCPUs (AMD EPYC).", "r²SCAN single point, 70 runs (spin-polarised): from 18 s (54 atoms, 4 k-points) to 2.5 min (90 atoms, 12 k-points) on 16 vCPUs (AMD EPYC), summing to 54 min.", "PBEsol+U single point, 2 runs (18 atoms, spin-polarised): 24 s (3×3×3 k-mesh) and 42 s (5×5×5 k-mesh) on 4 vCPUs (AMD EPYC).", "PBEsol+U relaxation (18 atoms, 3×3×3 k-mesh, spin-polarised, 6 steps): 34 s on 4 vCPUs (AMD EPYC).", "PBEsol+U single point with band energies, 3 runs (18 atoms, 5×5×5 k-mesh, spin-polarised): from 23 s (bands at 13 k-points) to 31 s (bands at 41 k-points) on 16 vCPUs (AMD EPYC), summing to 84 s.", "PBEsol+U DFPT permittivity and Born charges with their ground state (18 atoms, 75 k-points, 144-point k-mesh for the field's response in a reduced basis, spin-polarised): 8.2 min on 16 vCPUs (AMD EPYC).", "phono3py and FourPhonon, phonon Boltzmann transport with three-phonon scattering and randomly sampled four-phonon processes, after a fit of force constants to given forces (18 atoms, 490 three-phonon q-points): 4.0 min on 16 vCPUs (AMD EPYC).", "Together these used 18 vCPU-hours."]}}